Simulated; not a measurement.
{"formula": "Na3Pa2NpN6", "space_group": "C2/m", "property": "electric field gradients and quadrupole couplings", "method": {"name": "r²SCAN", "program": "dft", "known_error": "In our tests on 74 crystals, none a known magnet or with a U, 83 quadrupole couplings lay typically 10% from the measured ones, but small ones can be far off, and in four salts with nearly degenerate d orbitals Fe's Mössbauer splittings were mostly 1.6 to 3 times too large."}, "notes": ["The gradients are for atoms at rest. Vzz is the tensor's principal value of largest size. A coupling is the size of eQVzz/h, for the isotope's tabulated quadrupole moment Q (Stone, IAEA, INDC(NDS)-0833, 2021). A site's number counts its element's sites in the structure's order.", "Spin–orbit coupling is left out, which can move the gradients at and beside Pa and Np. In our tests it moved some heavy elements' by next to nothing, and Bi's in Bi₂Se₃ by over half.", "The gradients are those of the magnetic state, whose order, uneven filling of the orbitals or slight distortion can give a site a gradient or an asymmetry that the structure's symmetry forbids. Where it makes a site's atoms differ, the largest is given. An NQR line leaves out the hyperfine field of that order, which would split it.", "The remaining notes are on the crystal's structure and ground state.", "A partly filled 5f shell has several states in r²SCAN, and a calculation can end in one that is up to 0.1 eV per atom above the lowest, with another gap and another ranking of the magnetic orders.", "The ground state's moments on neptunium are the spins alone, without the orbital moments that spin–orbit coupling brings. The real moments on neptunium, and their order, may be quite different, or they may vanish.", "r²SCAN can choose the wrong magnetic order, or give one to a crystal that really has none."], "caution": "The crystal's structure or ground state is in some doubt; see the notes after the results.", "values": {"sites": {"Na1": {"Vzz_1e21_V_per_m2": -0.63, "asymmetry": 0.3, "Vzz_axis": "at 53° to its shortest bond (to N)", "isotope": "23Na", "quadrupole_coupling_size_MHz": 1.59, "highest_NQR_line_MHz": 0.805}, "Na2": {"Vzz_1e21_V_per_m2": -0.58, "asymmetry": 0.01, "Vzz_axis": "at 49° to its shortest bond (to N)", "isotope": "23Na", "quadrupole_coupling_size_MHz": 1.47, "highest_NQR_line_MHz": 0.734}, "Pa": {"Vzz_1e21_V_per_m2": null}, "Np": {"Vzz_1e21_V_per_m2": null}, "N1": {"Vzz_1e21_V_per_m2": 1.93, "asymmetry": 0.55, "isotope": "14N", "quadrupole_coupling_size_MHz": 0.955, "highest_NQR_line_MHz": 0.849}, "N2": {"Vzz_1e21_V_per_m2": 1.84, "asymmetry": 0.29, "isotope": "14N", "quadrupole_coupling_size_MHz": 0.907, "highest_NQR_line_MHz": 0.746}}}, "structure": {"cell": {"a": 6.176, "b": 10.619, "c": 5.988, "beta": 110.38}, "sites": [["Na", "2a", 0, 0, 0], ["Na", "4g", 0, 0.3396, 0], ["Pa", "4h", 0, 0.1655, 0.5], ["Np", "2d", 0, 0.5, 0.5], ["N", "4i", 0.2241, 0, 0.6875], ["N", "8j", 0.223, 0.3374, 0.6808]], "relaxed_in": "r²SCAN", "starting_structure": "a calculated one from the Alexandria database"}, "ground_state": {"method": "r²SCAN", "program": "dft", "energy_above_hull_meV_per_atom": null, "magnetic_order": "antiferromagnetic", "kind_of_order_is_decided_in_this_method": false}, "notes_on_the_results": {"notes": ["In 10²¹ V/m², Vzz comes out as +86.1 (asymmetry 0.12) at Pa and +79.9 (asymmetry 0.35) at Np. That isn't given as a value, since the f shell may be partly filled, and this calculation can't be relied on for which of its orbitals are filled.", "The remaining notes are on the crystal's structure and ground state.", "The magnetic order is undecided, since the lowest states are too close to rank with confidence.", "The gap depends on the order: in r²SCAN and on the same k-points, another state, with a net moment of 2.0 μB per formula unit, has a gap that is 0.13 eV narrower.", "r²SCAN puts the filled 5f levels of neptunium too high and the empty ones too low, so the real gap may be much wider than r²SCAN's. Spin–orbit coupling, which is left out, splits the 5f bands of protactinium and neptunium, and may change the band gap markedly.", "The f electrons can settle in several states here, and a plain start needn't reach the lowest. So after a first relaxation and search of the magnetic orders, the DFT code searched for it, on coarse settings and with no symmetry imposed. The r²SCAN structure and order were then found again, starting from that search's orbitals. A lower state may still exist, as in a larger cell. The crystal isn't compared with competing phases, since their orbitals weren't searched in that way. The ground state wasn't run with spin–orbit coupling."]}, "run_times": {"this_property": ["r²SCAN single point with electric field gradients (24 atoms, 108 k-points, spin-polarised): 11 min on 4 vCPUs (Intel Xeon)."]}}